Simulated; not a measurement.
{"formula": "YInO3", "space_group": "Pnma", "property": "relaxed structure and formation energy", "method": {"name": "r²SCAN", "program": "dft", "known_error": "On oxides and halides in our tests, it missed measured formation enthalpies by 0.07 eV per atom and volumes by 1% on average. Its competing phases and elements may have used one too. Put on one zero, their energies agreed within 0.13 meV per atom in nine of ten, but about one magnetic run in fifty ended in another state."}, "notes": ["A learned potential took the relaxation's first steps, and DFT finished it. No distortion of lower symmetry was looked for, except any that an order of spins or orbitals brings, so the crystal may be unstable against one.", "The hull is built from a list of measured and predicted phases of these elements, in the same method. Most of those were relaxed by a learned potential and then loosely by DFT, which in a few left the potential's cell as it was.", "In our tests the cohesive energies of 22 transition metals missed by 0.4 eV per atom on average, and a compound carries its elements' errors in proportion.", "A label such as O1 counts that element's sites, in the structure's order.", "The formation energy is relative to hcp Y (ferromagnetic in r²SCAN, unlike the real metal; the moments lower that metal by about 40 meV per Y atom), tetragonal In and O₂ molecules.", "The gap in r²SCAN is typically 20 to 30% too narrow, by our tests."], "values": {"formation_energy_eV_per_atom": -2.818, "energy_above_hull_meV_per_atom": 44, "cohesive_energy_eV_per_atom": 5.83, "band_gap_eV": 3.43, "gap_is_direct": true, "least_direct_gap_eV": 3.43, "density_g_per_cm3": 6.47, "volume_Å3_per_atom": 12.93, "magnetic_order": "none", "dimensions_of_bonding": 3, "is_polar": false, "nearest_neighbours_Å": {"In–O": 2.13, "Y–O": 2.22}, "neighbours": {"Y": "8 O (6 at 2.22 to 2.56 and 2 at 2.97 Å) [1 more O at 3.49 Å]", "In": "6 O (2 at 2.13, 2 at 2.15 and 2 at 2.21 Å) [InO₆ octahedron, angles 86 to 94°]", "O1": "2 In at 2.21 Å and 2 Y at 2.22 and 2.31 Å", "O2": "2 In at 2.13 and 2.15 Å and 3 Y (1 at 2.25, 1 at 2.56 and 1 at 2.97 Å)"}, "shortest_distances_of_other_pairs_Å": {"Y–In": 3.24, "Y–Y": 3.83, "In–In": 3.99}, "lowest_mixture_of_other_formulas": [{"formula": "In2O3", "space_group": "Ia-3", "share_of_atoms": 0.5, "formation_energy_eV_per_atom": -1.851, "structure_is_from": "the Materials Project"}, {"formula": "Y2O3", "space_group": "Ia-3", "share_of_atoms": 0.5, "formation_energy_eV_per_atom": -3.871, "structure_is_from": "the Materials Project"}], "energy_above_that_mixture_meV_per_atom": 44}, "measured": ["Measured on YInO3 (P63cm): band gap 3.8 eV (powder, diffuse reflectance edge).", "Measured on YInO3 (P63cm): volume 13.86 Å³/atom (diffraction)."], "structure": {"cell": {"a": 5.808, "b": 8.118, "c": 5.484}, "sites": [["Y", "4c", 0.0649, 0.25, 0.477], ["In", "4a", 0, 0, 0], ["O", "4c", 0.4309, 0.25, 0.6431], ["O", "8d", 0.1914, 0.5745, 0.6873]], "relaxed_in": "r²SCAN", "before_relaxation": {"source": "a calculated one from the Materials Cloud three-dimensional crystals database, as copied in the data set Massive Atomic Diversity", "space_group": "Pnma", "cell": {"a": 5.792, "b": 8.12, "c": 5.463}, "sites": [["Y", "4c", 0.0658, 0.25, 0.4756], ["In", "4a", 0, 0, 0], ["O", "4c", 0.4285, 0.25, 0.6464], ["O", "8d", 0.1916, 0.5766, 0.6874]]}}, "notes_on_the_results": {"notes": ["Through its 8 O, Y shares faces with 2 In, edges with 4 Y and 4 In, and corners with 6 Y and 2 In. Through its 6 O, In shares faces with 2 Y, edges with 4 Y, and corners with 2 Y and 6 In (In–O–In 133 to 138°).", "Another structure of this formula, a measured one (COD 4031663) in space group P6_3cm, lies 40 meV per atom below the crystal. That structure has a formation energy of −2.857 eV per atom and 14.0 Å³ per atom, and is listed with 30 atoms in its primitive cell. On its own mesh of k-points, that structure's gap is 2.6 eV in r²SCAN.", "The relaxed crystal is itself among the listed phases, one built by analogy.", "No moments survive from a start with parallel spins.", "The band gap is direct, at Γ."]}, "run_times": {"relaxation_and_ground_state": ["r²SCAN single point, 2 runs (20 atoms): 14 s (36 k-points, spin-polarised) and 15 s (150 k-points) on 4 vCPUs (AMD EPYC).", "r²SCAN relaxation (20 atoms, 36 k-points, 4 steps): 11 s on 4 vCPUs (AMD EPYC).", "r²SCAN single point with band energies (20 atoms, 36 k-points, bands at 70 k-points): 5 s on 16 vCPUs (AMD EPYC).", "r²SCAN single point with band energies (20 atoms, 36 k-points, bands at 4 k-points): 9 s on 4 vCPUs (AMD EPYC).", "Together these used 4.6 vCPU-minutes."]}}